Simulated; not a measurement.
{"formula": "NbV6Mo2", "space_group": "C2/m", "property": "magnetic ground state among collinear orders", "method": {"name": "r²SCAN", "program": "dft", "known_error": "On metals of V to Ni other than oxides and halides in our tests, it told rightly whether a magnet has a net moment or is an antiferromagnet in 82 of 96, made strong magnets' net moments 14% too large on average, and gave moments to 13 of 22 that have no magnetic order. Its competing phases and elements may have used any of our builds. Put on one zero, their energies agreed within 0.13 meV per atom in nine of ten, but about one magnetic run in fifty ended in another state."}, "notes": ["The moments are spins alone, and a site's is that within a sphere whose radius is about 0.4 of its atom's shortest bond.", "A label such as V1 counts that element's sites, in the structure's order.", "Moments that are too large can reverse the polarisation's sign, as they do in iron.", "In our tests r²SCAN made most magnetic metals' net moments too large, a few by over half. A weak moment can be several times too large, and even a large one may not be real."], "caution": "Some of these results are doubtful; see the notes after them.", "structure": {"cell": {"a": 9.637, "b": 3.065, "c": 9.173, "beta": 107.76}, "sites": [["Nb", "2a", 0, 0, 0], ["V", "4i", 0.0092, 0, 0.3408], ["V", "4i", 0.3322, 0, 0.12], ["V", "4i", 0.3367, 0, 0.4427], ["Mo", "4i", 0.3246, 0, 0.7688]], "relaxed_in": "r²SCAN", "starting_structure": "a calculated one from the Alexandria database"}, "values": {"magnetic_order": "ferromagnetic", "kind_of_order_is_decided_in_this_method": false, "net_moment_μB_per_formula_unit": 1.45, "magnetisation_T": 0.13, "site_moments_μB": {"V1": 0.25, "V2": 0.31, "V3": 0.12, "Mo": -0.07}, "spin_polarisation_at_fermi_level_percent": -11, "list_of_orders": [{"order": "parallel spins", "energy_meV_per_magnetic_atom": 0}, {"order": "no moments", "energy_meV_per_magnetic_atom": 0.1}]}, "ground_state": {"method": "r²SCAN", "program": "dft", "energy_above_hull_meV_per_atom": 43}, "notes_on_the_results": {"notes": ["By their coarse meshes of k-points, the list's energies can be several meV off.", "The polarisation is averaged over about 0.1 eV, and is negative since it favours the minority spin.", "The magnetic order is undecided, since the lowest states are too close to rank with confidence. One of them has no moments, and the values are for another. DFT often gives a metal weak moments that the real one lacks, so this one's may not be real.", "This is the lowest state found from ten collinear starts. The list's distances and energies, per magnetic atom, are from rougher runs with fewer k-points, on the structure relaxed from parallel spins. With the two compared states relaxed and with the full k-points, the best other state lies 0.6 meV per magnetic atom higher. The atoms that count as magnetic here are 2/3 of the V."]}}